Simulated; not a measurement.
{"fragment": "CH3C(CH)CH3", "formula": "C4H7", "face": "RuAl(110)", "about": "Part of a network of reactions for the thermal atomic layer deposition of RuAl on itself. The slab was cut from the crystal at rev-vdW-DF2's lattice (a = 2.993 Å), and is 6.3 Å thick, with its lowest 50% of atoms held and Al and Ru outermost. In rev-vdW-DF2 its surface energy is 42% above that of the lowest face that was tried, (100), at chemical potentials midway between those of the film's equilibria with its two neighbouring solids. In rev-vdW-DF2's tests of this slab with Cl, CO and an adatom, a finer k-mesh than the energies' moved an energy of adsorption by up to 0.007 eV (0.4%), a wider cell (where the site was the same) by 0.01 eV (0.6%), and more held layers by 0.05 eV (2.7%), where the percentages are of those energies' mean size. The clean slab has no moment in rev-vdW-DF2, but r²SCAN+rVV10 has a magnetic state that is 1 meV an atom lower, which isn't used.", "method": "Plane-wave PAW DFT. rev-vdW-DF2 made the structures and vibrations, from starts that learned potentials proposed, and r²SCAN+rVV10, optB88-vdW and RPBE are single points on those structures. optB88-vdW is close kin to rev-vdW-DF2, so their agreement shows little, and RPBE has no dispersion, so it binds large fragments too weakly. A star marks what is adsorbed. Each fragment is alone in its cell on a clean face, where a film that grows is crowded and rough. Energies are electronic, with no zero-point energy unless they say so. The slab is Al32Ru32, with its lowest 32 atoms held, in a cell of 1.01 nm² by 25 Å, with a dipole correction. Its k-mesh is 2×2 shifted for structures and 3×3 for energies, which are extrapolated from a Gaussian smearing of 0.2 eV. Each energy had a search for lower electronic states. rev-vdW-DF2's also tested for a magnet, and the other methods have spin only where it found one. Free molecules and solids were relaxed in rev-vdW-DF2 too, in cells and meshes of their own, and each method has one cutoff for them and the slab. Atoms count as bonded within 1.22 times the sum of their covalent radii plus 0.1 Å, and hollows of different stacking aren't told apart. Wavenumbers are with the slab held still, so by the reduced mass the stretch of a bond to one of its atoms is too low, by up to about half where that atom is much the lighter.", "search": "The learned potential PET-MAD relaxed 112 starts, which were made by docking it at random sites. It then tried 64 changes to the lowest. Another learned potential relaxed 144 more starts. DFT relaxed 5 of the proposed structures.", "known_errors": ["Against 9 binding energies of H, O and small molecules on Ru, Rh and Ir, derived from measurements, the mean absolute error was 0.33 eV (29% of the mean size) in rev-vdW-DF2, 0.49 (43%) in r²SCAN+rVV10, 0.33 (29%) in optB88-vdW and 0.29 (25%) in RPBE. In rev-vdW-DF2, all of them were too strong. RPBE's error is mostly that of NH₃ and two alkanes, which it binds too weakly or not at all. In rev-vdW-DF2, 7 differences between them of over 0.2 eV (0.61 on average) were 25% off, and 100% had the right sign. So rev-vdW-DF2 missed our pass mark (0.2 eV and 25%, with differences under 50% off and 85% right in sign). Trends between faces are barely tested. No measured case had a halogen, a precursor or a large ligand, or was on Mo or a compound.", "A random 75 early fragments were searched again, about three times as hard and from another seed. In rev-vdW-DF2 that found a state over 0.1 eV lower (3% of a mean formation energy) in 6 of them, by at most 0.8 eV. The larger ones among them had had about 50 to 65 starts on PET-MAD, where later ones have 112."], "formation_energy_eV": {"reaction": "4 CH4(g) → CH3C(CH)CH3* + 4.5 H2(g)", "rev-vdW-DF2": 2.52, "r²SCAN+rVV10": 2.8, "optB88-vdW": 2.57, "RPBE": 3.92, "range": "1.40 eV, 47% of their mean size (0.28 eV without RPBE)", "signs": "agree"}, "in_rev-vdW-DF2": {"bonded": "C to 1 Al and 2 Ru; C to 1 Ru", "bonds_to_the_slab_Å": {"C1–Ru(s)": [2.09, 2.19], "C1–Al(s)": [2.2], "C3–Ru(s)": [2.22]}, "own_bonds_Å": {"C1–C3": 1.45, "C3–C4": 1.52, "C3–C8": 1.52}, "bader_charge_e": -0.7, "bader_charges_e": {"C1": -0.6, "C3": -0.08, "C4": 0.02, "C8": 0.02}, "work_function_eV": {"clean": 4.91, "with_it": 4.51}, "d_band_centre_of_the_bonded_atoms_when_clean_eV": -0.83, "largest_move_of_a_slab_atom_Å": 0.17, "wavenumbers_cm-1": "81 118 140 217 225 252 278 360 429 464 553 765 811 917 954 1003 1029 1093 1226 1271 1339 1358 1400 1418 1430 1442 2678 2884 2894 2940 2971 2991 3007", "poses_and_their_eV_above_it_on_the_structures_mesh": [["C to 1 Al and 2 Ru; C to 1 Ru", 0.0], ["C to 1 Al and 2 Ru; C to 1 Ru (×2); H to 1 Ru", 0.22], ["C to 1 Al and 2 Ru; H to 1 Ru; C to 1 Ru", 0.22], ["C to 1 Al and 2 Ru; H to 1 Ru", 0.24]], "structure_Å": "C1 0.00 0.00 1.50; H2 0.79 -0.67 1.94; C3 -0.06 1.23 2.26; C4 -1.36 1.72 2.88; H5 -1.44 1.30 3.90; H6 -2.26 1.40 2.34; H7 -1.38 2.82 2.97; C8 1.11 1.52 3.19; H9 0.91 1.09 4.19; H10 2.05 1.10 2.82; H11 1.25 2.60 3.32; Al(s) 1.34 -0.79 -0.06; Ru(s) 0.39 1.66 0.13; Ru(s) -1.33 -0.80 0.10"}, "run_times": ["a search for a fragment's poses with the learned potential PET-MAD (75 atoms): 387 s on 16 vCPUs (Intel Xeon).", "relaxations with a learned potential, and not DFT (75 atoms): 21 s on one shared H100.", "rev-vdW-DF2 relaxation of a slab, 6 runs (64 to 75 atoms): 22 to 220 s each on 16 vCPUs (AMD EPYC, Intel Xeon).", "rev-vdW-DF2 single point on a slab, with a search for lower electronic states, 3 runs (64 to 75 atoms): 15 to 615 s each on 16 vCPUs (AMD EPYC, Intel Xeon).", "r²SCAN+rVV10 single point on a slab, with a search for lower electronic states, 2 runs (64 to 75 atoms): 75 to 202 s each on 16 vCPUs (AMD EPYC, Intel Xeon).", "optB88-vdW single point on a slab, with a search for lower electronic states, 2 runs (64 to 75 atoms): 29 to 50 s each on 16 vCPUs (AMD EPYC).", "RPBE single point on a slab, with a search for lower electronic states, 2 runs (64 to 75 atoms): 24 to 31 s each on 16 vCPUs (AMD EPYC).", "rev-vdW-DF2 force constants of an adsorbate by finite differences in the DFT code, 2 runs (75 atoms): 481 to 912 s each on 16 vCPUs (AMD EPYC, Intel Xeon)."]}